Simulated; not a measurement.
{"formula": "Mg3P2", "space_group": "P4_2/nmc", "property": "phonon spectrum", "method": {"name": "harmonic phonons by finite displacements in r²SCAN", "program": "The DFT code for the forces and phonopy 4.13 for the interpolation, with our own scripts for the force constants and sums", "known_error": "In our tests of r²SCAN on insulators without moments, the highest optical frequency at Γ, without any longitudinal shift, was typically 1.3% from the measured one (91 crystals) and the entropy at 298 K 1.2% (62), with nine in ten within about 6 and 4%, but one soft polar mode was 30% too low."}, "notes": ["The force constants are from frozen waves at 6 distinct wavevectors, on a superlattice that is at least 16 Å across.", "The LO–TO splitting is from Born charges and ε∞ found by perturbation theory with r²SCAN.", "The optical frequencies at Γ are without the shift of the longitudinal modes.", "The sums over the modes are given whether or not the crystal survives to each temperature, and leave out anharmonicity and thermal expansion.", "An instability between the calculated wavevectors could be missed, as could a weak one to a uniform strain.", "The Debye temperature is that of a Debye spectrum with the same mean frequency, and can lie far from the usual one, which rests on the sound waves.", "The dispersion's lines are in the reciprocal axes of the conventional cell, and run from Γ up to the wave that doubles the primitive cell. A point with * is interpolated, which is least sure for the lowest branches, and can make a real mode imaginary. At ζ = 0 the longitudinal modes have their shift for that direction. Only the lowest and the highest modes are listed, and … stands for the rest.", "The remaining notes are on the crystal's structure and ground state.", "The gap in r²SCAN is typically 20 to 30% too narrow, by our tests."], "caution": "The crystal's structure or ground state is in some doubt; see the notes after the results.", "structure": {"origin_choice": 2, "cell": {"a": 8.485, "c": 12.095}, "sites": [["Mg", "8g", 0.25, 0.03, 0.1214], ["Mg", "8g", 0.25, 0.507, 0.3814], ["Mg", "8g", 0.25, 0.5255, 0.8582], ["P", "4c", 0.75, 0.25, 0.5026], ["P", "4d", 0.25, 0.25, 0.4794], ["P", "8f", 0.0078, 0.9922, 0.25]], "relaxed_in": "r²SCAN", "starting_structure": "a guess, made by putting other elements into another crystal's structure, and relaxing or resizing it with learned potentials"}, "values": {"has_imaginary_modes": false, "highest_frequency_cm-1": 418, "optical_frequencies_at_gamma_cm-1": [83, 83, 89, 105, 105, 105, 105, 108, 109, 109, 112, 124, 124, 128, 130, 130, 143, 143, 154, 156, 156, 159, 164, 164, 165, 168, 176, 176, 176, 177, 177, 178, 178, 181, 181, 190, 191, 193, 193, 195, 196, 196, 196, 197, 200, 203, 204, 206, 208, 210, 221, 221, 222, 222, 228, 229, 237, 237, 252, 252, 261, 261, 262, 262, 286, 286, 287, 288, 292, 292, 299, 299, 300, 300, 310, 311, 311, 312, 313, 315, 315, 315, 318, 320, 320, 323, 323, 325, 325, 326, 330, 331, 333, 333, 338, 338, 338, 339, 339, 349, 349, 351, 355, 362, 364, 368, 369, 369, 376, 380, 381, 387, 387, 388, 388, 397, 406], "highest_longitudinal_frequency_at_gamma_cm-1": 418, "frequencies_at_zone_boundary_cm-1": {"Z": [49, 49, 62, 62, 90, 90, 95, 95, 98, 98, 120, 120, 122, 122, 123, 123, 124, 124, 130, 130, 147, 147, 150, 150, 157, 157, 163, 163, 165, 165, 174, 174, 178, 178, 182, 182, 185, 185, 185, 185, 186, 186, 198, 198, 198, 198, 201, 201, 203, 203, 208, 208, 218, 218, 221, 221, 241, 241, 245, 245, 258, 258, 258, 258, 259, 259, 261, 261, 273, 273, 283, 283, 287, 287, 292, 292, 300, 300, 314, 314, 314, 314, 315, 315, 320, 320, 323, 323, 324, 324, 326, 326, 335, 335, 337, 337, 338, 338, 340, 340, 341, 341, 353, 353, 356, 356, 365, 365, 371, 371, 377, 377, 387, 387, 387, 387, 388, 388, 410, 410], "X": [61, 61, 82, 82, 94, 94, 108, 108, 114, 114, 116, 116, 123, 123, 132, 132, 141, 141, 142, 142, 146, 146, 158, 158, 159, 159, 163, 163, 167, 167, 172, 172, 175, 175, 176, 176, 178, 178, 186, 186, 195, 195, 200, 200, 203, 203, 203, 203, 206, 206, 210, 210, 217, 217, 220, 220, 233, 233, 234, 234, 242, 242, 255, 255, 261, 261, 265, 265, 274, 274, 283, 283, 286, 286, 288, 288, 291, 291, 302, 302, 314, 314, 316, 316, 317, 317, 322, 322, 325, 325, 326, 326, 332, 332, 333, 333, 340, 340, 341, 341, 349, 349, 352, 352, 354, 354, 364, 364, 370, 370, 376, 376, 387, 387, 388, 388, 393, 393, 410, 410], "R": [61, 61, 65, 65, 91, 91, 92, 92, 109, 109, 131, 131, 132, 132, 139, 139, 142, 142, 145, 145, 152, 152, 155, 155, 163, 163, 163, 163, 166, 166, 171, 171, 174, 174, 176, 176, 178, 178, 188, 188, 190, 190, 198, 198, 200, 200, 203, 203, 207, 207, 209, 209, 215, 215, 216, 216, 233, 233, 236, 236, 254, 254, 254, 254, 263, 263, 264, 264, 268, 268, 273, 273, 289, 289, 291, 291, 295, 295, 300, 300, 308, 308, 313, 313, 321, 321, 322, 322, 325, 325, 330, 330, 331, 331, 332, 332, 336, 336, 344, 344, 352, 352, 354, 354, 358, 358, 360, 360, 369, 369, 376, 376, 386, 386, 387, 387, 395, 395, 409, 409], "M": [87, 87, 91, 91, 100, 100, 108, 108, 126, 126, 127, 127, 134, 134, 137, 137, 141, 141, 141, 141, 143, 143, 150, 150, 163, 163, 168, 168, 168, 168, 168, 168, 182, 182, 185, 185, 187, 187, 188, 188, 189, 189, 195, 195, 202, 202, 208, 208, 211, 211, 215, 215, 220, 220, 224, 224, 228, 228, 233, 233, 233, 233, 246, 246, 246, 246, 253, 253, 272, 272, 282, 282, 286, 286, 292, 292, 301, 301, 303, 303, 310, 310, 315, 315, 315, 315, 315, 315, 318, 318, 323, 323, 328, 328, 337, 337, 337, 337, 339, 339, 339, 339, 352, 352, 357, 357, 365, 365, 369, 369, 379, 379, 388, 388, 397, 397, 399, 399, 412, 412], "A": [91, 91, 101, 101, 101, 101, 107, 107, 123, 123, 123, 123, 123, 123, 135, 135, 143, 143, 154, 154, 154, 154, 154, 154, 158, 158, 164, 164, 164, 164, 173, 173, 182, 182, 184, 184, 184, 184, 188, 188, 196, 196, 199, 199, 199, 199, 202, 202, 209, 209, 212, 212, 212, 212, 217, 217, 223, 223, 233, 233, 239, 239, 239, 239, 264, 264, 266, 266, 266, 266, 280, 280, 291, 291, 292, 292, 292, 292, 293, 293, 312, 312, 313, 313, 313, 313, 321, 321, 321, 321, 324, 324, 330, 330, 334, 334, 340, 340, 341, 341, 341, 341, 349, 349, 358, 358, 369, 369, 369, 369, 369, 369, 394, 394, 394, 394, 404, 404, 405, 405]}, "dispersion_cm-1": {"(ζ, 0, 0)": {"ζ = 0": [0, 0, 0, 83, 83, 89, 105, 105, 105, 108, 108, 109, 109, 112, 124, 124, 128, 130, 131, 143, 143, "…", 387, 387, 388, 397, 406, 418], "ζ = 1/4*": [31, 42, 68, 79, 91, 100, 103, 107, 109, 109, 110, 116, 119, 119, 121, "…", 388, 393, 394, 402, 417], "ζ = 1/2": [61, 61, 82, 82, 93, 93, 108, 108, 114, 114, 116, 116, 123, 123, 132, 132, 141, 141, 142, 142, 146, 146, 158, 158, 159, 159, 163, 163, 167, 167, "…", 376, 376, 387, 387, 388, 388, 393, 393, 410, 410]}, "(ζ, ζ, 0)": {"ζ = 0": [0, 0, 0, 83, 83, 89, 105, 105, 105, 108, 108, 109, 109, 112, 124, 124, 128, 130, 131, 143, 143, "…", 387, 387, 388, 397, 406, 418], "ζ = 1/4*": [55, 56, 88, 89, 99, 105, 107, 108, 110, 111, 114, 116, 119, 119, 125, "…", 392, 393, 400, 402, 415], "ζ = 1/2": [87, 87, 91, 91, 100, 100, 108, 108, 126, 126, 127, 127, 134, 134, 137, 137, 141, 141, 141, 141, 143, 143, 150, 150, 163, 163, 167, 167, 168, 168, "…", 379, 379, 388, 388, 397, 397, 399, 399, 412, 412]}, "(0, 0, ζ)": {"ζ = 0": [0, 0, 0, 83, 83, 89, 105, 105, 105, 105, 108, 109, 109, 112, 124, 124, 128, 130, 130, 143, 143, 154, 156, 156, "…", 387, 387, 388, 388, 397, 406, 413], "ζ = 1/4*": [29, 29, 46, 76, 76, 92, 97, 97, 104, 113, 116, 116, 116, 116, 123, 123, 125, 130, 130, 132, 145, 145, "…", 387, 387, 388, 388, 394, 408, 412], "ζ = 1/2": [49, 49, 62, 62, 90, 90, 95, 95, 98, 98, 120, 120, 122, 122, 123, 123, 124, 124, 130, 130, 147, 147, 150, 150, 157, 157, 163, 163, 165, 165, "…", 377, 377, 387, 387, 387, 387, 388, 388, 410, 410]}}, "density_of_states": {"bin_width_cm-1": 25, "percent_of_modes": [0, 0, 1, 3, 6, 7, 9, 11, 9, 5, 6, 7, 10, 10, 7, 6, 2]}, "mean_frequency_cm-1": 244, "mean_frequency_by_element_cm-1": {"Mg": 238, "P": 254}, "debye_temperature_of_the_mean_frequency_K": 469, "widest_gap_cm-1": 0, "zero_point_energy_meV_per_atom": 45.5, "vibrational_free_energy_meV_per_atom": {"50 K": 45, "100 K": 44, "200 K": 32, "298 K": 11, "600 K": -94, "1000 K": -291}, "vibrational_entropy_J_per_K_mol_atoms": {"50 K": 1.2, "100 K": 5.8, "200 K": 16.3, "298 K": 24.6, "600 K": 40.8, "1000 K": 53.3}, "isochoric_heat_capacity_J_per_K_mol_atoms": {"50 K": 3.2, "100 K": 10.7, "200 K": 19.1, "298 K": 22.0, "600 K": 24.1, "1000 K": 24.7}, "isochoric_specific_heat_at_298_K_J_per_g_K": 0.815, "mean_on_site_force_constant_N_per_m": {"Mg": 93, "P": 134}, "rms_displacement_along_one_axis_at_298_K_Å": {"Mg": 0.103, "P": 0.091}, "rms_displacement_along_one_axis_at_0_K_Å": {"Mg": 0.059, "P": 0.052}, "rms_displacement_by_axis_at_298_K_Å": {"Mg": {"c": 0.103, "perpendicular to c": 0.103}, "P": {"c": 0.09, "perpendicular to c": 0.091}}}, "measured": ["Measured on Mg3P2 (Ia-3): standard entropy 77 J/(mol K) (298 K)."], "ground_state": {"method": "r²SCAN", "program": "dft", "energy_above_hull_meV_per_atom": 24, "magnetic_order": "none"}, "notes_on_the_results": {"notes": ["The zone's boundary is listed only where a wave doubles the cell. The softest mode there has 58% of its kinetic energy on Mg and 42% on P, and moves the atoms mostly perpendicular to c.", "The spectrum has no gap wider than 6 cm⁻¹.", "The remaining notes are on the crystal's structure and ground state.", "The crystal lies 24 meV per atom above another structure of this formula, a measured one (COD 1011360) in space group Ia-3."]}, "run_times": {"this_property": ["r²SCAN single point (40 atoms, 32 k-points): 92 s on 4 vCPUs (Intel Xeon).", "r²SCAN single point, 84 runs: from 27 s (40 atoms, 32 k-points) to 2.8 min (80 atoms, 16 k-points) on 16 vCPUs (Intel Xeon), summing to 96 min.", "r²SCAN DFPT permittivity and Born charges with their ground state (40 atoms, 36 k-points, further k-points of its own for the field's response): 70 s on 16 vCPUs (Intel Xeon).", "phonopy, phonon spectrum and thermal properties from given force constants (40 atoms): 13 s on 4 vCPUs (Intel Xeon).", "phonopy, phonon density of states from given force constants (40 atoms): 2 s on 4 vCPUs (Intel Xeon).", "phonopy, phonon dispersion from given force constants (40 atoms): 2 s on 4 vCPUs (Intel Xeon).", "Together these used 26 vCPU-hours."]}}